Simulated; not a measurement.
{"formula": "Pb2HgF6", "space_group": "Immm", "property": "effective masses", "method": {"name": "r²SCAN without spin–orbit coupling or phonons, as the bare bands' conductivity masses, averaged over each edge's carriers at 300 K", "program": "The DFT code and BoltzTraP2 26.3.1", "known_error": "We have no test on bands as narrow as its holes', whose masses depend strongly on the functional, and whose real carriers often hop as small polarons, while in our tests the electrons' masses of 12 semiconductors were 8% off HSE06's."}, "notes": ["A carrier's mass is the harmonic mean over directions.", "The distance to the next band is the least at one k-point, among the states within 0.1 eV of the edge.", "Spin–orbit coupling on its heavy atoms can change the masses markedly.", "Coordinates of k are in the reciprocal axes of the conventional cell.", "The remaining notes are on the crystal's structure and ground state.", "Without spin–orbit coupling, the gap in r²SCAN of a halide of Tl or Pb is typically about 10% too narrow."], "caution": "Some of these results are doubtful; see the notes after them.", "values": {"electron_mass_mₑ": 1.3, "electron_masses_by_direction_mₑ": {"along a": 0.91, "along b": 1.6, "along c": 1.6}, "electron_density_of_states_mass_mₑ": 2.0, "effective_density_of_conduction_states_at_300_K_per_cm3": 7.1e+19, "conduction_bottom_at": "near k = (0, 0.37, 1)", "distance_to_the_next_conduction_band_eV": 2.31, "hole_mass_mₑ": 5.9, "hole_masses_by_direction_mₑ": {"along a": 3.7, "along b": 7.2, "along c": 9.9}, "hole_density_of_states_mass_mₑ": 13, "effective_density_of_valence_states_at_300_K_per_cm3": 1.2e+21, "valence_top_at": "zone-boundary point k = (0.5, 0.5, 0)", "distance_to_the_next_valence_band_eV": 0.0}, "structure": {"cell": {"a": 4.129, "b": 5.779, "c": 12.221}, "sites": [["Pb", "4i", 0, 0, 0.3372], ["Hg", "2a", 0, 0, 0], ["F", "4h", 0, 0.2595, 0.5], ["F", "8l", 0, 0.2432, 0.1577]], "relaxed_in": "r²SCAN", "starting_structure": "a calculated one from the Alexandria database"}, "ground_state": {"method": "r²SCAN", "program": "dft", "energy_above_hull_meV_per_atom": 0, "magnetic_order": "none"}, "notes_on_the_results": {"notes": ["HSE06 puts the valence top near k = (0.33, 0, 0), so the holes' masses may differ from these."]}, "run_times": {"this_property": ["r²SCAN single point with band energies, 2 runs (9 atoms, 64 k-points): 9 s (bands at 66 k-points) and 21 s (bands at 2 k-points) on 4 vCPUs (Intel Xeon).", "r²SCAN single point with band energies, 4 runs (9 atoms, 64 k-points): from 9 s (bands at 289 k-points) to 12 s (bands at 268 k-points) on 16 vCPUs (AMD EPYC), summing to 41 s.", "BoltzTraP2, band interpolation and Boltzmann transport (9 atoms, 3 bands, 583 irreducible k-points): 5 s on 4 vCPUs (AMD EPYC).", "Together these used 13 vCPU-minutes."]}}